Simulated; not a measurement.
{"formula": "Li2Ti3O7", "space_group": "P2_1/m", "property": "lattice thermal conductivity", "of": {"temperature_K": 600}, "method": {"name": "the phonons' Boltzmann equation with three-phonon, four-phonon and isotope scattering, and wave-like tunnelling between branches, on forces from r²SCAN", "program": "The DFT code, phono3py 4.13 and FourPhonon 1.3, with our own scripts for the force constants", "known_error": "In our tests near 300 K, some in PBEsol, crystals that were too anharmonic for this method or had imaginary modes came out at 0.3 to 4 times the measured value."}, "notes": ["The crystal is taken as perfectly ordered, and any mixing of its elements on one kind of site, as in a solid solution, would usually lower the conductivity, and greatly if their masses differ widely.", "An element's sites are numbered in the order in which the structure lists them.", "Wavevectors q are in the reciprocal axes of the conventional cell.", "The remaining notes are on the crystal's structure and ground state.", "In a wide-gap oxide of Ti, V, Nb, Ta, Mo or W, the gap in r²SCAN is typically 0 to 15% below the measured edge of absorption, by our tests."], "caution": "Some of these results are doubtful; see the notes after them.", "structure": {"cell": {"a": 7.535, "b": 3.727, "c": 9.363, "beta": 97.35}, "sites": [["Li", "2e", 0.0741, 0.25, 0.0939], ["Li", "2e", 0.9004, 0.25, 0.6751], ["Ti", "2e", 0.2345, 0.25, 0.8416], ["Ti", "2e", 0.3348, 0.25, 0.5322], ["Ti", "2e", 0.4473, 0.25, 0.2211], ["O", "2e", 0.0093, 0.25, 0.8756], ["O", "2e", 0.1465, 0.25, 0.6291], ["O", "2e", 0.2432, 0.25, 0.3366], ["O", "2e", 0.3207, 0.25, 0.051], ["O", "2e", 0.4929, 0.25, 0.7425], ["O", "2e", 0.5944, 0.25, 0.4513], ["O", "2e", 0.6957, 0.25, 0.1641]], "relaxed_in": "r²SCAN", "starting_structure": "a calculated one from the Materials Project"}, "values": {"conductivity_W_per_m_K": null}, "ground_state": {"method": "r²SCAN", "program": "dft", "energy_above_hull_meV_per_atom": 20, "magnetic_order": "none"}, "notes_on_the_results": {"notes": ["The conductivity isn't settled, since at 600 K the calculated widths of its phonons are on average 8.0% of their frequencies, and we trust this perturbation theory only up to 8%. The fitted force constants give no imaginary phonon.", "The solution itself came to 2.87 W/(m K), as a mean over directions. That and the figures below may be far off, and count as no values. In our tests, crystals that were too anharmonic mostly came out at 0.4 to 0.9 times their measured conductivities, but CuI at 4 times. The force constants were fitted to the forces in 70 randomly displaced supercells, with Born charges found by perturbation theory with r²SCAN.", "By direction, the solution came to 1.78 W/(m K) along a, 3.87 along b and 3.07 along c, and its principal values are 1.61, 3.14 and 3.87. The lowest lies 12° from the normal to b and c.", "The heat capacity is 3.49 MJ/(m³ K). In displacements as large as classical thermal motion's, the cubic forces are 21% of the harmonic ones. The strongest bonds set that figure, which says little of a loosely held atom. Over all the modes, most of which carry little heat, the phonons' widths are on average 8.0% of their frequencies. Four-phonon collisions make 13% of the scattering of those that carry the heat.", "Half of the heat is carried by phonons below 77 cm⁻¹, and nine tenths below 363, in a spectrum that reaches 965. Half is carried by free paths of over 9.2 nm, in modes that hold 0.47% of the heat capacity. Half is carried by phonons that are faster than 3.7 km/s, and half by those that live longer than 2.0 ps. These medians follow whichever modes still carry the heat, so more scattering can raise them. Those figures are of the mean over directions. In the worst one, half of the heat is carried by modes that hold 0.28% of the heat capacity, and the carriers' velocities have a median component that way of 1.9 km/s, and their lifetimes a median of 2.0 ps. In the best, those are 0.45%, 3.2 km/s and 1.5 ps.", "By frequency, in steps of 100 cm⁻¹ from zero, the shares of the heat are 65, 17, 4, 6, 2, 2 and 2%, with 3% above 700. By branch, counted from the lowest at each wavevector, the first 6 carry 17, 34, 18, 4, 4 and 1%, and the other 66 together 23%.", "These are the 8 modes with the largest shares of the heat on this mesh of 275 wavevectors, each with its number of equivalent wavevectors, its frequency, speed and lifetime, and their joint share: branch 2 at q = (0, 1/11, 0), ×2, 38 cm⁻¹, 4.7 km/s, 30 ps, 8.1%; branch 2 at q = (0, 0, 1/5), ×2, 32 cm⁻¹, 4.4 km/s, 32 ps, 6.3%; branch 3 at q = (0, 0, 1/5), ×2, 55 cm⁻¹, 7.2 km/s, 6.2 ps, 3.2%; branch 3 at q = (0, 1/11, 1/5), ×4, 89 cm⁻¹, 7.6 km/s, 2.4 ps, 2.8%; branch 2 at q = (1/5, 0, −1/5), ×2, 45 cm⁻¹, 4.2 km/s, 11 ps, 2.4%; branch 3 at q = (0, 1/11, 0), ×2, 71 cm⁻¹, 8.2 km/s, 2.9 ps, 2.4%; branch 2 at q = (1/5, 1/11, 0), ×4, 50 cm⁻¹, 3.9 km/s, 6.7 ps, 2.2%; branch 2 at q = (1/5, 0, 0), ×2, 34 cm⁻¹, 3.7 km/s, 8.9 ps, 1.6%. The modes nearest Γ also stand for the longer waves that the mesh misses, so their shares, and those of the lowest frequencies, depend on the mesh.", "It would be 10% higher without four-phonon scattering, the same with one isotope of each element, and the same by relaxation times, which treat every collision as resisting the flow. Tunnelling between modes gives 39% of it, or 1.1 W/(m K), which is left out of the shares of the heat above. Our own correction for the longest sound waves, which phono3py's mesh samples poorly, gives 10% of the conductivity. In grains of 100 nm, whose walls scatter every phonon, it is 2.53 W/(m K), or 88% as much. That includes 1.1 W/(m K) of tunnelling, which was calculated again with the walls' scattering added to the modes' widths. Of the heat in those grains, tunnelling aside, half is carried below 89 cm⁻¹ and nine tenths below 417, and the lowest three branches carry 62%. With tunnelling, the conductivity within such a grain is 1.65 W/(m K) along a, 3.40 along b and 2.63 along c. Tunnelling isn't calculated again for the mean values without four-phonon scattering and with one isotope of each element, but is held at 1.1 W/(m K).", "By the fitted force constants, the lowest optical mode at Γ is 116 cm⁻¹, with 66% of its kinetic energy on Ti (34% on Ti1 and 25% on Ti3) and 31% on O; and the lowest mode of the waves that double the cell, at q = (1/2, 0, 0), is 61 cm⁻¹, moving the atoms mostly along b, with 60% of its kinetic energy on Ti (24% on Ti3 and 23% on Ti2) and 40% on O. A mode can be low because its atoms are heavy, so these shares needn't show which atom is held most loosely.", "At 600 K its phonons are strongly damped. Heat then also shifts their frequencies, which is left out, and can change the value by a third or more.", "A separate calculation of its harmonic spectrum, by frozen waves, found no imaginary mode at its own wavevectors.", "The remaining notes are on the crystal's structure and ground state.", "Learned potentials relaxed some other structures of this formula and put them higher, and DFT didn't calculate them, so one may still be lower."]}, "run_times": {"this_property": ["Drawing of randomly displaced supercells: 4 s on 4 vCPUs (AMD EPYC).", "r²SCAN single point, 72 runs: from 7 s (120 atoms, 2 k-points) to 28 s (120 atoms, 2×2×2 k-mesh) on 16 vCPUs (AMD EPYC), summing to 15 min.", "r²SCAN single point, 2 runs (96 atoms, 2 k-points): 16 to 19 s each on 4 vCPUs (AMD EPYC).", "r²SCAN DFPT permittivity and Born charges with their ground state (24 atoms, 36 k-points, further k-points of its own for the field's response): 15 s on 16 vCPUs (AMD EPYC).", "phono3py and FourPhonon, phonon Boltzmann transport with three-phonon scattering and randomly sampled four-phonon processes, after a fit of force constants to given forces (24 atoms, 275 three-phonon q-points): 9.5 min on 16 vCPUs (AMD EPYC).", "Together these used 6.7 vCPU-hours."]}}